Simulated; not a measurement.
{"formula": "Cs2HgSn3S8", "space_group": "P2_12_12_1", "property": "relaxed structure and ground state", "method": {"name": "HSE06", "program": "VASP 6.6.1", "in_general": "The crystal is relaxed with density functional theory in VASP, a plane-wave PAW code, using HSE06, a hybrid functional with a quarter of exact exchange at short range, with spin. DFT starts from a learned potential's guess (PET-MAD or PET-OMat) where that lies near the starting structure, and from the starting structure too where the guess goes far. A few collinear magnetic orders are tried wherever a moment survives, and the relaxation keeps the starting symmetry unless such an order lowers it. All this is at 0 K, for perfectly ordered crystals, without zero-point energy, spin–orbit coupling, a Hubbard U or long-range dispersion forces. VASP gives the energies, forces and stresses, and our own optimiser moves the atoms and the cell, with the stress corrected for the finite cutoff."}, "structure": {"cell": {"a": 7.869, "b": 13.431, "c": 18.136}, "sites": [["Cs", "4a", 0.2275, 0.208, 0.16], ["Cs", "4a", 0.243, 0.146, 0.5587], ["Hg", "4a", 0.0327, 1.002, 0.3506], ["Sn", "4a", 0.0233, 0.4774, 0.6518], ["Sn", "4a", 0.2292, 0.442, 0.9844], ["Sn", "4a", 0.2283, 0.4566, 0.3196], ["S", "4a", -0.0109, 0.088, 0.7411], ["S", "4a", 0.0164, 0.5989, 0.5513], ["S", "4a", 0.0215, 0.8945, 0.2327], ["S", "4a", 0.028, 0.8888, 0.4645], ["S", "4a", 0.2205, 0.8754, 0.8539], ["S", "4a", 0.2282, 0.6192, 0.1548], ["S", "4a", 0.2387, 0.6144, 0.9433], ["S", "4a", 0.2328, 0.6279, 0.3618]], "relaxed_in": "HSE06", "starting_structure": "a measured one from the Crystallography Open Database", "before_relaxation": {"space_group": "P2_12_12_1", "cell": {"a": 7.667, "b": 12.341, "c": 17.901}, "sites": [["Cs", "4a", 0.2379, 0.1837, 0.1593], ["Cs", "4a", 0.2458, 0.1368, 0.5541], ["Hg", "4a", 0.0301, 0.9951, 0.3503], ["Sn", "4a", 0.0148, 0.4811, 0.6516], ["Sn", "4a", 0.231, 0.4269, 0.9842], ["Sn", "4a", 0.2344, 0.4534, 0.3196], ["S", "4a", 0.0041, 0.0988, 0.7388], ["S", "4a", 0.0041, 0.6121, 0.5509], ["S", "4a", 0.0246, 0.8854, 0.2294], ["S", "4a", 0.0326, 0.871, 0.4628], ["S", "4a", 0.2288, 0.8666, 0.854], ["S", "4a", 0.231, 0.6222, 0.1593], ["S", "4a", 0.2383, 0.6161, 0.9473], ["S", "4a", 0.2402, 0.6425, 0.3586]]}}, "values": {"volume_Å3_per_atom": 34.23, "density_g_per_cm3": 3.74, "formation_energy_eV_per_atom": -0.698, "magnetic_order": "none"}, "measured": ["Measured at an unlisted temperature: a = 7.667 Å, b = 12.341 Å and c = 17.901 Å (Morris et al., Chemistry of Materials, 2013; COD 4001814). The relaxed volume is 13.2% larger. In the measured cell, the relaxed fractional coordinates put the farthest atom 0.31 Å from its measured place. One Cs atom's nearest Cs in the measured crystal lies at 4.38 Å, and in the relaxed one those two lie 5.10 Å apart. Either the calculation or the measurement may be at fault, since published coordinates are often much less sure than the cell."], "notes_on_the_results": {"notes": ["Relaxed Cs₂HgSn₃S₈: space group P2_12_12_1, 56 atoms in the primitive cell, 34.23 Å³ per atom, 3.74 g/cm³", "Neighbours: Cs1 has 9 S at 3.71 to 4.53 Å and 2 Sn at 4.42 and 4.47 Å [2 more S at 4.70 to 4.79 Å]. Cs2 has 8 S at 3.61 to 4.21 Å [1 more S at 4.41 Å]. Hg has 4 S at 2.55 to 2.59 Å [HgS₄ tetrahedron, angles 102 to 114°]. Sn1, Sn2 and Sn3 have 4 S at 2.34 to 2.45 Å [SnS₄, with angles of 94 to 119°]. S1 has 2 Sn at 2.40 and 2.45 Å (100° apart) and 2 Cs at 3.87 and 3.94 Å. S2 has 2 Sn at 2.40 and 2.45 Å (102° apart) and 1 Cs at 3.83 Å. S3 and S5 have 1 Sn at 2.34 to 2.36 Å, 1 Hg at 2.55 to 2.58 Å (Sn–S–Hg 99 to 104°) and 2 Cs at 3.70 to 3.74 Å. S4 has 1 Sn at 2.34 Å, 1 Hg at 2.56 Å (Sn–S–Hg 99°) and 3 Cs (1 at 3.88, 1 at 4.21 and 1 at 4.24 Å). S6 has 1 Sn at 2.35 Å, 1 Hg at 2.59 Å (Sn–S–Hg 109°) and 1 Cs at 3.61 Å. S7 has 2 Sn at 2.43 and 2.45 Å (85° apart) and 3 Cs (1 at 3.81, 1 at 3.84 and 1 at 4.10 Å). S8 has 2 Sn at 2.43 Å (86° apart) and 2 Cs at 3.80 and 4.40 Å. The shortest Sn–Sn distance is 3.30 Å and Hg–Sn 3.72 Å.", "Formation energy: −0.698 eV per atom, from bcc Cs (space group Im-3m), solid Hg (space group R-3m), grey Sn (space group Fd-3m) and orthorhombic S₈ (space group Fddd).", "Magnetism: no moments.", "r²SCAN had relaxed the crystal to 32.13 Å³ per atom.", "Band gap (HSE06): no result, since the search for the band edges couldn't be completed."]}, "run_times": {"this_calculation": ["The learned potential PET-MAD, first guess at the structure, which DFT may not use (56 atoms): 11 s on 4 vCPUs (Intel Xeon).", "VASP, r²SCAN single point, 4 runs (56 atoms): from 16 min (2 k-points) to 47 min (12 k-points) on 16 vCPUs, summing to 2.1 h.", "The learned potential PET-OMat, finite-difference Hessian to precondition DFT's relaxation, 2 runs (56 atoms): 16 to 23 s each on 4 vCPUs.", "VASP, r²SCAN relaxation (56 atoms, 4 k-points, 3 steps): 57 min on 16 vCPUs (AMD EPYC).", "VASP, HSE06 relaxation (56 atoms, 2 k-points, 7 steps): 6.1 h on 32 vCPUs (Intel Xeon).", "VASP, r²SCAN single point with band energies (56 atoms, 6 k-points, bands at 50 k-points): 3.4 h on 16 vCPUs (Intel Xeon).", "Together these used 298 vCPU-hours."]}}